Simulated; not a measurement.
{"formula": "CoCrF6", "space_group": "P-1", "property": "refractive index and optical absorption", "method": {"name": "r²SCAN+U by independent particles, moved to HSE06's gap, without excitons, local fields, phonons or spin–orbit coupling", "program": "dft", "known_error": "We have no test on magnets, and in our tests on 54 other crystals with direct gaps over 1.2 eV, it missed the refractive index measured below the gap by 3% on average."}, "notes": ["The onsets share the error of HSE06's gap. In our tests on 44 magnetic insulators of 3d metals, HSE06 missed the measured gap, mostly an edge of absorption, by 0.7 eV on average, and was usually too wide.", "Coordinates of k are in the reciprocal axes of the conventional cell.", "The remaining notes are on the crystal's structure and ground state.", "In our tests on five chlorides and bromides, the gap in r²SCAN with a U was up to 1.5 eV too narrow. We have tested no fluoride, whose gap may be several eV too narrow.", "r²SCAN+U can choose the wrong magnetic order, or give one to a crystal that really has none.", "With a U, an order of the d orbitals can distort a crystal far more than it really does."], "caution": "Some of these results are doubtful; see the notes after them.", "structure": {"cell": {"a": 4.873, "b": 4.903, "c": 5.255, "alpha": 62.89, "beta": 62.55, "gamma": 60.7}, "sites": [["Co", "1a", 0, 0, 0], ["Cr", "1h", 0.5, 0.5, 0.5], ["F", "2i", 0.1208, 0.3788, 0.7535], ["F", "2i", 0.2462, 0.8736, 0.257], ["F", "2i", 0.3872, 0.7489, 0.7462]], "relaxed_in": "r²SCAN+U (U = 2.3 eV on Co and 1 eV on Cr)", "starting_structure": "a calculated one, made by putting other elements into a structure from the Materials Project or the Crystallography Open Database and relaxing it with the learned potential PET-OMat"}, "values": {"refractive_index_at_long_wavelengths": 1.78, "electronic_permittivity": 3.15, "refractive_index_at_589_nm": 1.95, "refractive_index_at_589_nm_by_polarisation": {"at 37° from b": 1.88, "at 23° from a": 1.95, "at 28° from c": 2.01}, "birefringence_at_long_wavelengths": 0.068, "birefringence_at_589_nm": 0.123, "abbe_number": null, "onset_of_direct_absorption_at_1_per_μm_eV": 2.6, "onset_above_band_gap_eV": 0.04, "onset_of_direct_absorption_at_10_per_μm_eV": 2.7, "direct_absorption_at_589_nm_per_μm": 0, "efficiency_of_an_ideal_solar_cell_0.5_μm_thick_by_direct_absorption_percent": 9.9}, "ground_state": {"method": "r²SCAN+U", "program": "dft", "energy_above_hull_meV_per_atom": 0, "magnetic_order": "ferrimagnetic"}, "notes_on_the_results": {"notes": ["Every transition is moved up by 1.55 eV, which makes the least direct gap 2.59 eV, as in HSE06. The band gap in HSE06 is 2.57 eV, and without phonons nothing is absorbed between the two.", "The transition across r²SCAN+U's least direct gap, at the zone-boundary point k = (0.5, 0.5, 0.5), is weak: its Kane energy 2|p|²/m is 0.04 eV, as a mean over polarisations. No transition at that point up to 3.0 eV higher has a mean Kane energy of 1 eV.", "Some polarisation reaches 1 per μm at 2.59 eV, and at 2.68 eV all of them do, a spread of 0.09 eV. The first polarisation lies at 41° from c and the last at 36° from b, 86° apart.", "Up to 10 eV, the mean ε₂, smoothed, has 6 peaks, of which the lowest in energy and the most prominent are 4.3 at 2.9 eV, 1.4 at 4.1 eV, 2.0 at 5.2 eV and 3.8 at 8.9 eV.", "The mean index rises by 0.3932 from 656 to 486 nm, for an Abbe number of 2.4, which doesn't count, since the crystal absorbs at or near those wavelengths.", "Sunlight (AM1.5G) offers 5.4 mA/cm² above the band gap of 2.57 eV, of which a film 500 nm thick on a mirror, with no reflection at its front, absorbs 4.8. With only the radiative loss of a perfect absorber with that gap, a film's efficiency would be 9.9%. That is as uncertain as the absorption near the edge.", "The shift exceeds the gap that it corrects, so the strength of the absorption near the edge is uncertain. Where that absorption is strong, the index is uncertain too, even at long wavelengths. In a magnet one shift for all transitions is crude, and those within an ion's own shell, which colour many such crystals, are missing.", "The remaining notes are on the crystal's structure and ground state.", "The crystal's relaxation began in space group R-3 with 8 atoms in the primitive cell, and didn't keep that symmetry."]}, "run_times": {"this_property": ["HSE06 single point with band energies (8 atoms, 100 k-points, bands at 11 k-points, spin-polarised): 42 s on 16 vCPUs (AMD EPYC).", "r²SCAN+U single point with independent-particle optics, 2 runs (8 atoms, 448 k-points, spin-polarised): 55 s (1 k-point for the optics, 21 empty bands) and 4.1 min (32 empty bands) on 16 vCPUs (AMD EPYC).", "Together these used 91 vCPU-minutes."]}}